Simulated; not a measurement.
{"step": "BBB* → B2* + B*", "face": "TaSi₂(10-12)", "about": "Part of a survey of atoms and small clusters of C, B, Si and P, some with N or O, which a precursor or co-reactant might leave in the thermal atomic layer deposition of TaSi2 on itself. The slab was cut from the crystal at rev-vdW-DF2's lattice (a = 4.800, c = 6.586 Å), and is 7.6 Å thick, with its lowest 52% of atoms held and Si outermost. In rev-vdW-DF2 it had the lowest surface energy of 24 endings of 6 low-index faces that aren't polar, each in its smallest cell, at chemical potentials midway between those of the film's equilibria with its two neighbouring solids. In rev-vdW-DF2's tests of this slab with Cl, CO and an adatom, a finer k-mesh than the energies' moved an energy of adsorption by up to 0.009 eV (0.6%), a wider cell (where the site was the same) by 0.01 eV (0.7%), and more held layers by 0.06 eV (3.8%), where the percentages are of those energies' mean size.", "method": "Plane-wave PAW DFT in our DFT code. rev-vdW-DF2 made the structures and vibrations, from starts that learned potentials proposed, and r²SCAN+rVV10, optB88-vdW and RPBE are single points on those structures. optB88-vdW is close kin to rev-vdW-DF2, so their agreement shows little, and RPBE has no dispersion, so it binds large fragments too weakly. A star marks what is adsorbed. Each fragment is alone in its cell on a clean face, where a film that grows is crowded and rough. Energies are electronic, with no zero-point energy unless they say so. The slab is Ta27Si60, with its lowest 45 atoms held, in a cell of 1.53 nm² by 22.5 Å, with a dipole correction. Its k-mesh is 2×2 shifted for structures and 3×3 shifted for energies, which are extrapolated from a Gaussian smearing of 0.2 eV. Each energy had a search for lower electronic states. rev-vdW-DF2's also tested for a magnet, and the other methods have spin only where it found one. Wavenumbers are with the slab held still, so by the reduced mass the stretch of a bond to one of its atoms is too low, by up to about half where that atom is much the lighter. Reactants and products are each at their lowest found, and apart, from runs that aren't among those timed here. Atoms count as bonded within 1.22 times the sum of their covalent radii plus 0.1 Å, and hollows of different stacking aren't told apart.", "search": "The learned potential PET-MAD began 18 scans and 40 guesses with the bonds half made, and refined the lowest, which it also tried at 24 other places. Another learned potential climbed from 32 copies of the lowest tops. DFT tried 2 of the lowest paths, and a lower one may exist. Moves between sites and conformers are taken to be faster than the step. One calculator jumped between all these structures, which is the likely cause of any warning on its trajectory's energy.", "known_errors": ["Against 15 barriers of small molecules on Ru, Rh, Ir and NiAl, derived from measurements (three are those of functionals that match molecular beams, one of them RPBE), the mean absolute error was 0.41 eV (46% of the mean size) in rev-vdW-DF2, 0.50 (55%) in r²SCAN+rVV10, 0.35 (39%) in optB88-vdW and 0.16 (18%) in RPBE. On average rev-vdW-DF2 put the 7 from the gas 0.56 eV (77%) too low, the 5 splittings on the surface 0.29 eV (31%) too low and the 3 recombinations 0.28 eV (22%) too high. In rev-vdW-DF2, 29 differences between them of over 0.2 eV (0.87 on average) were 58% off, and 86% had the right sign. So rev-vdW-DF2 missed our pass mark (0.2 eV and 25%, with differences under 50% off and 85% right in sign). RPBE met it. Trends between faces are barely tested. No measured case had a halogen, a precursor or a large ligand, or was on Mo or a silicide.", "No measured case had B, Si, P, a bare cluster or a C–C scission, and the error in an energy of formation grows with each atom.", "A random 162 steps were searched again on PET-MAD alone, about three times as hard and from another seed. In rev-vdW-DF2 its top was over 0.1 eV lower (about 14% of a typical barrier) in 24, and that much higher in 11. Only 10 of the lower ones were converged saddles that lead to the products, and those were at most 0.5 eV lower.", "As a test of the program alone, VASP made r²SCAN+rVV10 single points on the same structures for 1099 steps of smaller fragments without spin. Its barriers differed from our DFT code's by a mean 0.004 eV (0.6% of their mean size), and by at most 0.03."], "outcome": "The top is a saddle that was converged on DFT's forces, with a negative curvature along its mode. DFT relaxations from its two sides gave the structures before and after it. Those could stop at 0.05 eV/Å, so either may be a shelf and no true minimum.", "top_above_the_reactants_eV": {"rev-vdW-DF2": 0.49, "r²SCAN+rVV10": 0.66, "optB88-vdW": 0.41, "RPBE": 0.49, "range": "0.25 eV, 49% of their mean size (0.25 eV without RPBE)"}, "reaction_energy_eV": {"rev-vdW-DF2": 0.0, "r²SCAN+rVV10": 0.12, "optB88-vdW": -0.08, "RPBE": 0.04, "range": "0.20 eV, of values near zero (0.20 eV without RPBE)", "signs": "differ"}, "rates": {"about": "By transition-state theory, at kT/h over the highest in free energy of the top and the two sides, with no tunnelling, diffusion or count of equivalent paths. Where two fragments meet, a constant is per site, and is to be multiplied by both coverages. The adsorbate's atoms vibrate harmonically on a rigid slab, with imaginary modes and those under 50 cm⁻¹ raised to that, which understates the entropy of what is loosely bound.", "°C": [200, 300, 400], "forward": {"rev-vdW-DF2_zero_point_change_to_the_top_eV": -0.03, "rev-vdW-DF2_prefactor_over_the_top_at_300_°C_per_s": "9.6e+12", "log10_rate_constant_per_s": {"rev-vdW-DF2": [8.1, 9.0, 9.6], "r²SCAN+rVV10": [6.2, 7.4, 8.3], "optB88-vdW": [8.9, 9.7, 10.2], "RPBE": [8.0, 8.9, 9.6], "range": [2.7, 2.3, 1.9], "range_without_RPBE": [2.7, 2.3, 1.9]}}, "backward": {"rev-vdW-DF2_zero_point_change_to_the_top_eV": -0.03, "rev-vdW-DF2_prefactor_over_the_top_at_300_°C_per_s": "8.3e+12", "log10_rate_constant_per_s": {"rev-vdW-DF2": [8.1, 9.0, 9.6], "r²SCAN+rVV10": [7.5, 8.4, 9.1], "optB88-vdW": [8.1, 8.9, 9.6], "RPBE": [8.4, 9.2, 9.8], "range": [0.9, 0.8, 0.7], "range_without_RPBE": [0.6, 0.6, 0.5]}}}, "in_rev-vdW-DF2": {"apart": {"BBB*": "B to 3 Si and 2 Ta; B to 1 Si and 2 Ta; B to 2 Si and 2 Ta", "B*": "B to 3 Si and 3 Ta", "B2*": "B to 2 Si and 2 Ta; B to 1 Si and 2 Ta"}, "along_the_path": {"before": {"eV_against_the_top_on_the_structures_mesh": -0.38, "parting_B1–B2_Å": 1.79, "bonded": "B to 3 Si and 3 Ta; B to 1 Si and 2 Ta; B to 2 Si and 2 Ta"}, "top": {"eV_against_the_top_on_the_structures_mesh": 0.0, "parting_B1–B2_Å": 2.72, "bonded": "B to 3 Si and 3 Ta; B to 1 Si and 2 Ta; B to 2 Si and 2 Ta"}, "after": {"eV_against_the_top_on_the_structures_mesh": -0.02, "parting_B1–B2_Å": 2.99, "bonded": "B to 3 Si and 3 Ta; B to 1 Si and 2 Ta; B to 2 Si and 2 Ta"}}, "at_the_top": {"bonds_to_the_slab_Å": {"B1–Si(s)": [1.95, 2.02, 2.24], "B1–Ta(s)": [2.47, 2.57, 2.61], "B2–Si(s)": [1.91], "B2–Ta(s)": [2.37, 2.38], "B3–Si(s)": [2.1, 2.14], "B3–Ta(s)": [2.4, 2.51]}, "own_bonds_Å": {"B2–B3": 1.58}, "bader_charge_e": -3.23, "bader_charges_e": {"B1": -1.45, "B2": -1.04, "B3": -0.74}, "work_function_eV": {"clean": 4.94, "with_it": 4.9}, "d_band_centre_of_the_bonded_atoms_when_clean_eV": 0.6, "largest_move_of_a_slab_atom_Å": 0.74, "wavenumbers_cm-1": "284 328 339 392 432 483 550 605 1086", "structure_Å": "B1 0.00 0.00 -0.32; B2 -0.78 2.52 0.33; B3 -0.11 3.93 0.09; Si(s) 0.31 -0.13 -2.25; Ta(s) 1.05 2.24 -1.14; Ta(s) -2.08 -1.23 -1.20; Ta(s) 2.36 -0.60 -0.75; Si(s) -1.96 1.05 -0.02; Si(s) 0.16 -1.95 0.19; Ta(s) -1.96 3.43 -1.53; Si(s) -0.99 5.78 -0.54; Si(s) 1.75 4.80 -0.35"}}, "doubts": ["Some of these results are doubtful; see the notes after them."], "notes_on_the_results": {"doubts": ["BBB* moves an atom of the slab by 1.31 Å, so it doesn't simply lie on the face as that was cut.", "On a rigid slab the saddle has no imaginary mode, so its lowest one is left out of the rates."]}, "run_times": ["a search for a fragment's poses with the learned potential PET-MAD (90 atoms): 650 s on 16 vCPUs (Intel Xeon).", "a search for a step's saddles with the learned potential PET-MAD (90 atoms): 737 s on 16 vCPUs (Intel Xeon).", "rev-vdW-DF2 search for a saddle and its ends in our DFT code, with the learned potential PET-MAD choosing the steps, 2 runs (90 atoms): 414 to 1,563 s each on 16 vCPUs (AMD EPYC, Intel Xeon).", "rev-vdW-DF2 relaxation of a slab in our DFT code (87 atoms): 36 s on 16 vCPUs (AMD EPYC).", "rev-vdW-DF2 single point on a slab in our DFT code, with a search for lower electronic states, 3 runs (87 to 90 atoms): 24 to 334 s each on 16 vCPUs (AMD EPYC).", "r²SCAN+rVV10 single point on a slab in our DFT code, with a search for lower electronic states, 2 runs (87 to 90 atoms): 109 to 207 s each on 16 vCPUs (AMD EPYC).", "optB88-vdW single point on a slab in our DFT code, with a search for lower electronic states, 2 runs (87 to 90 atoms): 45 to 72 s each on 16 vCPUs (AMD EPYC).", "RPBE single point on a slab in our DFT code, with a search for lower electronic states, 2 runs (87 to 90 atoms): 39 to 58 s each on 16 vCPUs (AMD EPYC).", "searches for saddles and their ends with a learned potential, and not DFT (90 atoms): 26 s on one shared H100.", "rev-vdW-DF2 force constants of an adsorbate by finite differences in our DFT code (90 atoms): 322 s on 16 vCPUs (AMD EPYC)."]}